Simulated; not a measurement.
{"material": "amorphous C₈₅Si₁₅ at 3.022 g/cm³", "nominal_atomic_percent": {"C": 85.0, "Si": 15.0}, "how_its_cells_were_made": "Learned potentials (NEPs) cooled 6 melts of about 100 atoms (starting temperature 4800 to 4900 K) at 42 to 43 K/ps, at the stated density. Of several coolings of each, the amorphous one of lowest energy was annealed by the learned potential PET-MAD. The amorphous ones were 2 from NEP89. VASP, in r²SCAN+rVV10 without spin, then relaxed each glass's atoms at 0 K. Springs hindered gas molecules from forming while it was hot. The density is an input. So fast a quench leaves far more dangling bonds than a real film has, and the composition may really crystallise or unmix.", "cell": "Number 2 of 2. One cell's values scatter about the glass's.", "atoms_in_the_cell": {"C": 85, "Si": 15}, "structure": {"method": "A learned potential's quench, last relaxed in r²SCAN+rVV10 by our DFT code.", "cubic_cell_side_angstrom": 9.254, "positions_angstrom": {"C": [[6.76, 8.02, 8.7], [6.51, 8.12, 3.68], [7.97, 7.97, 4.13], [3.32, 4.68, 2.12], [5.44, 2.61, 2.7], [4.58, 8.89, 1.13], [3.97, 5.12, 0.91], [1.4, 5.92, 9.08], [3.32, 8.49, 7.34], [5.5, 1.23, 3.48], [6.58, 1.13, 0.78], [7.81, 7.21, 7.95], [6.44, 0.15, 2.84], [1.19, 1.07, 1.94], [5.04, 5.94, 0.67], [5.92, 4.09, 3.04], [1.93, 4.3, 5.87], [8.93, 8.26, 7.73], [3.01, 3.06, 2.02], [1.93, 7.02, 2.34], [3.57, 0.41, 1.86], [2.19, 1.52, 5.05], [6.08, 9.11, 1.44], [8.79, 4.44, 3.71], [1.12, 7.89, 7.68], [1.73, 3.35, 8.69], [0.75, 5.36, 1.08], [1.44, 2.58, 4.02], [2.12, 7.37, 3.62], [6.42, 3.26, 5.7], [3.92, 2.59, 3.09], [3.93, 1.02, 3.27], [4.4, 4.8, 3.39], [4.33, 8.14, 0.03], [7.22, 4.78, 8.29], [3.79, 6.17, 7.78], [5.38, 7.77, 8.31], [7.77, 0.9, 2.81], [5.59, 2.29, 1.14], [8.54, 5.96, 0.99], [8.77, 9.11, 4.43], [2.89, 0.51, 4.23], [8.41, 6.99, 4.97], [0.41, 5.65, 7.91], [3.65, 3.68, 4.17], [7.47, 6.09, 5.56], [5.16, 6.26, 8.37], [8.13, 1.16, 4.25], [5.1, 7.95, 5.69], [2.08, 8.9, 7.0], [2.12, 0.13, 1.63], [6.8, 7.8, 0.99], [8.18, 2.99, 1.09], [6.01, 8.61, 4.97], [4.53, 6.7, 5.23], [1.05, 6.62, 6.8], [1.56, 2.49, 2.41], [7.89, 1.56, 1.48], [5.73, 6.93, 3.03], [5.85, 6.75, 1.64], [0.83, 8.72, 5.06], [1.16, 5.09, 3.7], [4.8, 6.2, 3.93], [0.41, 1.26, 7.04], [0.54, 7.16, 5.42], [2.26, 5.79, 5.92], [8.66, 0.33, 7.61], [4.79, 8.6, 7.02], [2.1, 8.67, 4.19], [9.02, 0.54, 1.76], [3.75, 5.93, 6.25], [9.24, 8.36, 1.38], [8.27, 7.43, 1.3], [5.45, 0.79, 7.03], [3.2, 7.56, 8.51], [6.15, 5.49, 7.53], [1.79, 7.41, 9.02], [1.58, 6.32, 4.59], [1.51, 8.04, 1.23], [1.34, 0.55, 6.04], [1.69, 5.56, 2.28], [9.05, 2.57, 6.56], [2.0, 3.95, 4.35], [7.11, 6.4, 6.81], [8.29, 5.87, 8.64]], "Si": [[6.24, 1.22, 5.25], [5.05, 4.35, 6.45], [0.79, 3.95, 7.23], [3.78, 1.94, 0.68], [6.67, 3.35, 0.07], [4.45, 2.27, 7.63], [2.87, 4.85, 8.76], [7.05, 4.57, 4.57], [2.16, 1.62, 8.27], [9.0, 2.73, 4.64], [3.18, 2.89, 5.88], [7.44, 3.15, 7.2], [6.92, 0.62, 8.23], [0.68, 3.47, 0.98], [7.7, 4.53, 2.14]]}}, "density": {"method": "It's an input.", "g_per_cm3": 3.02}, "pressure": {"method": "The static pressure at that density, in r²SCAN+rVV10 by our DFT code.", "known_error": "It was within 1.5 GPa of VASP's in 19 films. It depends on the quench, and isn't a prediction of a deposited film's stress.", "gpa": 0.9}, "thermal_conductivity": {"method": "Calculated by the harmonic theory of Allen and Feldman, in r²SCAN+rVV10 without spin, by our plane-wave PAW DFT code. That relaxed the cell's atoms again at its volume, to 0.003 eV/Å, and found its force constants by perturbation theory, at 500 eV and the k-point (¼, ¼, ¼). They were interpolated to 4×4×4 wavevectors. The long-ranged forces of the Born charges are left out in this cell, where the filled and empty levels at that k-point, which may be a defect's, lie within 0.5 eV, and the levels there are smeared by 0.05 eV. A mode's diffusivity sums its couplings to the others by the heat flux, and we gave that sum's delta function a Gaussian's standard deviation of 2.6 meV, which is four spacings of the lower half of the modes. The modes have Bose–Einstein statistics, and the structure is frozen at every temperature. Anharmonicity, the long free paths of sound waves, any electrons' heat and a film's interfaces are left out.", "known_error": "It failed its check, and can read far too low. For 17 films of silicon nitride, silicon and carbon at room temperature, it gave a median 0.7 of the measured value, and 0.4 to 1.0 for eight in ten. It told them apart no better than one constant does. Hydrogenated silicon came out at a third of the measured value, and a bulk diamond-like carbon at under a tenth. Three carbon films read 0.8 to 1.5 at room temperature, and 0.4 to 0.9 at 100 K.", "cautions": ["Some of these results are doubtful; see the notes after them."], "at_300_k_w_per_m_k": 1.55, "along_x_y_and_z_at_300_k_w_per_m_k": [1.61, 1.57, 1.47], "by_temperature_w_per_m_k": {"100 K": 0.435, "150 K": 0.77, "200 K": 1.08, "250 K": 1.34, "300 K": 1.55, "400 K": 1.86, "500 K": 2.06, "600 K": 2.19}, "notes_on_the_results": {"cautions": ["In this cell, halving or doubling the Gaussian changes the value at 300 K by 12%.", "In this cell, halving or doubling the Gaussian changes the value at 100 K by 35%."]}}, "notes_on_the_results": {"remarks": ["4 of the 6 melts ended with crystallites or stacked layers, and are left out."]}, "run_times": ["r²SCAN+rVV10 relaxation, perturbation theory and Allen–Feldman sums in our DFT code (100 atoms): 387 s on 16 vCPUs (AMD EPYC)."]}